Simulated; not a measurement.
{"formula": "Pd4CuSb2", "space_group": "P4/mmm", "property": "electric field gradients and quadrupole couplings", "method": {"name": "r²SCAN", "program": "our DFT code", "known_error": "In our tests on 74 crystals, 83 quadrupole couplings of various elements lay typically 10% from the measured ones, and within 25% four times in five, though small ones can be far off."}, "notes": ["The gradients are for atoms at rest. Vzz is the tensor's principal value of largest size. A coupling is the size of eQVzz/h, for the isotope's tabulated quadrupole moment Q (Stone, IAEA, INDC(NDS)-0833, 2021). A site's number counts its element's sites in the structure's order.", "Spin–orbit coupling is left out, which can move the gradients at and beside Sb. In our tests it moved some heavy elements' by next to nothing, and Bi's in Bi₂Se₃ by over half.", "The gradient at Pd is what is left of large parts that cancel. In our repeats of gradients over 0.3 × 10²¹ V/m² that passed our other checks, our DFT code's and VASP's sizes differed by over a quarter at 3 of 36 sites of Pd and 12 of 55 of Pt."], "caution": "Some of these results are doubtful; see the notes after them.", "structure": {"cell": {"a": 4.439, "c": 6.167}, "sites": [["Pd", "4i", 0, 0.5, 0.2486], ["Cu", "1a", 0, 0, 0], ["Sb", "1b", 0, 0, 0.5], ["Sb", "1c", 0.5, 0.5, 0]], "relaxed_in": "r²SCAN", "starting_structure": "a calculated one from the Alexandria database"}, "values": {"sites": {"Pd": {"Vzz_1e21_V_per_m2": 2.34, "asymmetry": 0.37, "isotope": "105Pd", "quadrupole_coupling_size_MHz": 37.4, "highest_NQR_line_MHz": 10.9}, "Cu": {"Vzz_1e21_V_per_m2": 0.52, "asymmetry": 0.0, "Vzz_axis": "along c", "isotope": "63Cu", "quadrupole_coupling_size_MHz": 2.77, "highest_NQR_line_MHz": 1.38}, "Sb1": {"Vzz_1e21_V_per_m2": 7.75, "asymmetry": 0.0, "isotope": "121Sb", "quadrupole_coupling_size_MHz": 102, "highest_NQR_line_MHz": 30.5}, "Sb2": {"Vzz_1e21_V_per_m2": -6.01, "asymmetry": 0.0, "isotope": "121Sb", "quadrupole_coupling_size_MHz": 78.9, "highest_NQR_line_MHz": 23.7}}}, "ground_state": {"method": "r²SCAN", "program": "our DFT code", "energy_above_hull_meV_per_atom": 59, "magnetic_order": "none"}, "notes_on_the_results": {"notes": ["By Löwdin's projections, Cu's d orbitals hold 9.80 electrons, and dxy + dx²−y² − (dxz + dyz)/2 − dz² is +0.01, with z along the axis of Vzz. These counts move charge from anions to cations, so they compare only between sites with like neighbours, and to about 0.03 electron. A positive imbalance makes Vzz more positive, but uneven p orbitals, which aren't counted, often outweigh it.", "At Pd, Sb1 and Sb2, a coarser mesh of k-points may change the gradient by up to a quarter, or by 0.04 × 10²¹ V/m² where it is small."]}, "run_times": {"this_property": ["Our DFT code, r²SCAN single point with electric field gradients (7 atoms, 3,042 k-points): 13 s on 16 vCPUs (AMD EPYC).", "Our DFT code, r²SCAN single point with electric field gradients (7 atoms, 1,536 k-points): 22 s on 4 vCPUs (AMD EPYC).", "Our DFT code, r²SCAN single point (7 atoms, 720 k-points): 17 s on 4 vCPUs (AMD EPYC).", "Together these used 6.1 vCPU-minutes."]}}